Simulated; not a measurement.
{"formula": "Rh2Zn5Ga", "space_group": "Pbam", "property": "optical response and colour of a metal", "method": {"name": "r²SCAN", "program": "dft", "known_error": "In our tests on 21 metals, its reflectance near 633 nm missed the measured one by 4 percentage points in the median, but by 19 to 28 in copper, TiN and AuAl₂, and in an earlier test by 38 in VN."}, "notes": ["The spectrum is that of independent particles, without local fields or spin–orbit coupling. The free electrons' damping isn't calculated, but taken as 0.1 eV. The transitions between bands are smeared by 0.1 eV, and their lifetimes, which would smooth peaks and dips, are left out.", "A reflectance is a flat surface's at normal incidence, and the colour is that of its mirror reflection in daylight. They and ε are means over polarisations. The film is free-standing and has that mean ε, and the sunlight is AM1.5G. The sphere is far smaller than the wavelength, and a value for a range is a mean over photon energy.", "The lowest plasmon is taken as the first energy at which ε₁ rises through zero with an ε₂ under 2, or under 5 if that zero is sharp. The strongest peak of energy loss can lie far higher. Over 8 eV ε₁ often grazes zero, so the plasmon can be many eV wide, and another zero could have counted. Its energy hasn't been tested against measurement."], "structure": {"cell": {"a": 5.329, "b": 10.631, "c": 3.85}, "sites": [["Rh", "4g", 0.2103, 0.3907, 0], ["Zn", "2b", 0, 0, 0.5], ["Zn", "4g", 0.2119, 0.138, 0], ["Zn", "4h", 0.0386, 0.7533, 0.5], ["Ga", "2d", 0, 0.5, 0.5]], "relaxed_in": "r²SCAN", "starting_structure": "a calculated one from the Alexandria database"}, "values": {"unscreened_plasma_energy_of_free_electrons_eV": 5.41, "least_unscreened_plasma_energy_over_polarisations_eV": 5.03, "polarisation_of_plasmon_and_onset": "along c", "lowest_plasmon_eV": 14.86, "interband_onset_eV": null, "reflectance_percent": {"450 nm": 40, "550 nm": 42, "633 nm": 57, "650 nm": 60}, "permittivity_at_633_nm": {"ε1": -5.3, "ε2": 8.3}, "interband_ε2": {"0.5 eV": 108, "0.75 eV": 46, "1 eV": 34, "1.25 eV": 19, "1.5 eV": 11, "2 eV": 7.8, "3 eV": 9.1, "5 eV": 11}, "plasmonic_quality_−ε1/ε2_at_633_nm": 0.65, "colour_CIELAB": {"L*": 73, "a*": 7, "b*": 5, "C*": 9}, "sunlight_absorbed_by_an_opaque_piece_percent": 35, "daylight_through_a_10_nm_film_percent": 43, "width_of_hyperbolic_range_eV": 0.0, "absorption_of_a_small_sphere_in_water_um2_per_um3": {"400 to 700 nm": 24, "700 to 1350 nm": 4.6}, "mean_interband_ε2_from_800_to_2500_nm": 37}, "ground_state": {"method": "r²SCAN", "program": "dft", "energy_above_hull_meV_per_atom": 43, "magnetic_order": "none"}, "notes_on_the_results": {"notes": ["The free electrons' plasma energy is 5.41 eV (5.2 along a, 5.0 along b and 6.0 along c). The plasmon is given for light polarised along c, where the crystal conducts best. That polarisation's ε₁ first rises through zero at 2.64 eV, but with an ε₂ of 10 that is too damped to count as a plasmon. The lowest zero that is sharp, or has little loss, is the plasmon at 14.86 eV.", "Up to 8 eV, the mean ε₂ of the transitions between bands has a local peak of 14 at 4.1 eV. For light polarised along c, the ε₂ of the transitions between bands is already over 1 at 0.3 eV, the lowest energy that is looked at, so no onset is given. A clear window, in which it stays under 1 just above the plasmon, is looked for only where the plasmon lies under 5 eV.", "At 633 nm, by axis, ε is −4.8 + 8.8i along a, −4.1 + 8.3i along b and −7.1 + 7.8i along c. Depending on the polarisation, it reflects 55% along a, 52% along b and 63% along c, a contrast of 11 points.", "Between 0.5 and 5 eV, a small sphere of it in water absorbs with its most prominent peak at 3.10 eV, where its cross-section for each volume is 27 μm² per μm³ and ε is 1.3 + 8.8i for the polarisation that absorbs most. By 5 eV that cross-section has risen further, to 43. The sphere's plasmon needs ε₁ near −3.5 and a small ε₂.", "From 2.25 eV to 2.64 eV, ε₁ is negative for one polarisation and positive for another, and that is the widest of several such stretches. But to count as hyperbolic it has to be larger in size than ε₂ in both, and no such range is 0.05 eV wide. Within that stretch it comes nearest at 2.31 eV, where ε is 0.12 + 10i along a, 0.35 + 9.6i along b and −0.42 + 9.4i along c."]}, "run_times": {"this_property": ["r²SCAN single point with independent-particle optics (16 atoms, 288 k-points, 144-point k-mesh for the optics, 198 bands, k·p interpolation between the k-points): 3.8 min on 4 vCPUs (Intel Xeon)."]}}